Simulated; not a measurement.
{"formula": "MgSb2O4", "space_group": "P4_2/mbc", "property": "band gap", "method": {"name": "HSE06, without phonons or spin–orbit coupling, but for the values that name the coupling", "program": "dft", "known_error": "In our tests on 31 oxides and halides of Zn, Cd, Ga, In, Ge, Sn or Sb, HSE06's gap was nearly always narrower than the measured one, by 0.55 eV on average."}, "notes": ["The change that spin–orbit coupling makes to the gap is from HSE06 made self-consistent with it."], "values": {"band_gap_eV": 3.42, "gap_type": "direct", "valence_top_at": "Γ", "conduction_bottom_at": "Γ", "least_direct_gap_eV": 3.42, "band_gap_with_spin_orbit_eV": 3.4, "least_direct_gap_with_spin_orbit_eV": 3.4}, "structure": {"cell": {"a": 8.506, "c": 5.957}, "sites": [["Mg", "4d", 0, 0.5, 0.25], ["Sb", "8h", 0.1651, 0.1751, 0], ["O", "8g", 0.1773, 0.6773, 0.25], ["O", "8h", 0.1341, 0.4002, 0]], "relaxed_in": "r²SCAN", "starting_structure": "a calculated one from the Materials Project"}, "ground_state": {"method": "r²SCAN", "program": "dft", "energy_above_hull_meV_per_atom": 0, "band_gap_eV": 2.82, "band_gap_with_spin_orbit_eV": 2.8, "magnetic_order": "none"}, "run_times": {"this_property": ["HSE06 single point, 2 runs (28 atoms): 14 s (8 k-points) and 18 s (36 k-points) on 16 vCPUs (AMD EPYC).", "HSE06+SOC single point (28 atoms, 8 k-points): 80 s on 16 vCPUs (AMD EPYC).", "Together these used 30 vCPU-minutes."]}}